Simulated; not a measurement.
{"material": "Ruddlesden–Popper Sr₃Ti₂O₇ with 2 K for Sr and 2 Ta for Ti in 2 formula units, in the lowest arrangement found, stress-free", "wanted": "its permittivity, soft modes and gap, as a capacitor's dielectric", "series": ["Ruddlesden–Popper Sr₃Ti₂O₇ with n times 1 K for Sr and 1 Ta for Ti, in the lowest arrangement found, stress-free: the share changes"], "method": "Plane-wave PAW DFT in VASP 6.6.1 (a patched build, r10), at 0 K and without spin, in a neutral periodic cell, Sr₄K₂Ti₂Ta₂O₁₄. It has a cutoff of 600 eV, mostly the GW potentials, a correction for Pulay stress, and 16 k-points, moved a quarter of a step off Γ. The learned potential PET-MAD relaxed all 27 distinct arrangements of the added and missing atoms. It then searched for distortions from 201 shaken starts, and PBEsol relaxed its lowest 7 minima and went on from the lowest. The arrangements had two searches, of which the second and longer favoured symmetric ones, and replaced the first only if PBEsol put it 3 meV per formula unit lower. As the cell repeats, its added K and Ta atoms form endless sheets of sites under 4 Å apart. Each functional relaxed the atoms and the lattice itself, and went on downhill wherever a vibration at Γ was unstable, alone or with a strain, whose stiffness was taken from the learned potential. So only distortions with this cell's period were tried. Force constants are by central differences: along all 69 directions in PBEsol, and along the soft and polar ones (21 in r²SCAN+rVV10 and 16 in the LDA) in the others, with PBEsol's between the rest. Optical permittivities and Born charges are by perturbation theory, which VASP doesn't have for meta-GGAs. So each permittivity that is labelled r²SCAN+rVV10 has that functional's structure and forces, but PBEsol's optical part and Born charges on that structure. For fields of 1 MV/cm, the atoms are relaxed at fixed strain under the field's forces on their zero-field Born charges, with the symmetry that the field leaves. Gaps are on a finer mesh through Γ. A hybrid's is for the r²SCAN+rVV10 structure, as PBEsol's gap there plus the hybrid's change from it on a coarse mesh. The dielectric-dependent hybrid is PBE0 with its share of exact exchange set to 1 over PBEsol's mean optical permittivity there.", "definitions": "Permittivities are relative and at fixed strain, for one domain with classical ions at 0 K, and have no part from moving walls, hopping defects or carriers. a, b and c are the conventional axes of the ideal Ruddlesden–Popper structure, as this cell deforms them. Where it shears them, values along a, b and c are along the three perpendicular directions that lie nearest to them. A mean is a third of the trace. A numerical range is for every force constant being 0.1 eV/Å² stiffer or softer, and a permittivity is given as over a value where a direction that carries a dipole is too flat to resolve. The permittivity between two fields is the change in electric displacement over the change in field, each applied to the relaxed cell. An axis's soft mode is the lowest transverse vibration that gives at least a tenth of the ions' permittivity along it, or else the one that gives most. Where several give about a tenth, a slight change in the forces can change which that is. A negative frequency is an imaginary one. A polar distortion is one that allows a polarisation which the ions on their ideal sites wouldn't, and may be only a dopant's off-centring. Shifts are from the nearest ideal sites, less the anions' mean shift. Their polarisation has no part from the electrons, and includes that of the atoms that move around a dopant or vacancy, which isn't ferroelectricity. Space groups hold within 0.012 Å, and coordinations are Hoppe's effective ones. A cell's framework is the bonds of the cations on Ti's sites, up to 1.3 times each one's mean length. The cell counts as its phase while it keeps most of the ideal framework's bonds, gains few others, and keeps roughly its shape, so it may be tilted, distorted, or rebuilt around a dopant.", "known_errors": ["Against measurements, where the first method is judged by marks that were set beforehand. In these checks alone, a cell with any polar distortion counts as having a 1/ε of 0, since none of the measured crystals is ferroelectric.", "1/ε of titanates and KTaO₃ at room temperature, in r²SCAN+rVV10, PBEsol and the LDA: 5 values are off by a mean 46%, 61% and 32%, or with signs −43%, −61% and −12% (mark 20%). That misses. Scored again afterwards, with each polar cell's own permittivity: 5 values are off by a mean 36%, 42% and 32%, or with signs −33%, −41% and −12%.", "1/ε of rutile, titanates and BaZrO₃ under 50 K, in r²SCAN+rVV10, PBEsol and the LDA: 6 values are off by a mean 32%, 49% and 31%, or with signs −27%, −49% and −2.7% (mark 20%). That misses.", "1/ε between undoped oxides or their axes, in r²SCAN+rVV10, PBEsol and the LDA: 20 changes are off by 23%, 24% and 26% of their mean size (mark 50%); the sign is right in 20, 20 and 20 of 20 (mark 80%). That passes. Scored again afterwards, with each polar cell's own permittivity: 20 changes are off by 24%, 26% and 26% of their mean size; the sign is right in 20, 19 and 20 of 20.", "1/ε with doping or alloying, in rutile, perovskites and MgO, where Al in rutile has only a sign, in r²SCAN+rVV10, PBEsol and the LDA: 7 changes are off by 132%, 122% and 136% of their mean size (mark 50%); the sign is right in 8, 5 and 7 of 10 (mark 80%). That misses. Scored again afterwards, with each polar cell's own permittivity: 7 changes are off by 62%, 72% and 63% of their mean size; the sign is right in 8, 6 and 7 of 10.", "Whether a crystal, alloy or strained film is ferroelectric when cold, in r²SCAN+rVV10, PBEsol and the LDA: it's right in 17, 15 and 17 of 19 (mark 80%). That passes.", "SrTiO₃'s permittivity between ±1 MV/cm at room temperature, from a fit that is probably extrapolated, and which of two directions in rutile a field lowers more, in r²SCAN+rVV10, PBEsol and the LDA: 1 value is off by 39%, 54% and 17%, or with signs 39%, 54% and 17% (mark 30%); the sign is right in 1, 1 and 1 of 1 (mark 100%). That misses.", "Undoped oxides' soft modes at room temperature, in r²SCAN+rVV10, PBEsol and the LDA: 11 values are off by a mean 17%, 27% and 15%, or with signs −14%, −27% and −9% (mark 15%). That misses.", "Undoped oxides' lattice constants at room temperature, in r²SCAN+rVV10, PBEsol and the LDA: 12 values are off by a mean 0.2%, 0.3% and 1.2%, or with signs −0.2%, −0.3% and −1.2% (mark 0.5%). That passes.", "Undoped oxides' optical permittivity, which for the first method is PBEsol's on its structure, in r²SCAN+rVV10, PBEsol and the LDA: 7 values are off by a mean 15%, 16% and 15%, or with signs 15%, 16% and 15% (mark 10%). That misses.", "Undoped oxides' gaps, mostly optical ones, in HSE06, the dielectric-dependent hybrid, r²SCAN+rVV10, PBEsol and the LDA: 18 values are off by a mean 8%, 6%, 29%, 42% and 40%, or with signs −2.6%, 3.0%, −29%, −42% and −40% (mark 10%); 11 changes are off by 38%, 20%, 38%, 48% and 43% of their mean size (mark 50%); the sign is right in 10, 11, 10, 9 and 10 of 11 (mark 80%). That passes.", "A ferroelectric cell's permittivity is that of one frozen domain. So a dopant or strain that makes it more polar can lower it here, and yet raise it at room temperature, by bringing the Curie point nearer. No such permittivity has a check against measurements.", "A finer k-mesh moved a soft mode's force constant by up to 0.1 eV/Å² in rutile, anatase and SrTiO₃, which is about 3% of a permittivity of 100, and 30% of one of 1,000. Equivalent axes can differ by as much. Four cases were repeated whole on finer meshes, which moved their gaps by under 1%.", "In the first 63 repeats in Quantum ESPRESSO, with other potentials, PBEsol's 1/ε differed by a median 3%. Soft crystals differed more: KTaO₃'s permittivity was about 330 here and 2,500 there, and BaO's 109 and 75.", "A doped cell is one arrangement, and not an average over them. So the arrangement, and the cell's shape, can decide the sign of a change, and of a trend with the share.", "The learned potential slightly favours polar forms. Of the first 135 cells that were searched again from another seed, two ended lower, by 1 and 4 meV per formula unit. "], "doubts": ["Some of these results are doubtful; see the notes after them."], "static_permittivity_along_a_b_c": {"r²SCAN+rVV10": [82.0, 82.5, 14.8], "PBEsol": [159, 156, 15.4], "LDA": [94.9, 95.3, 14.8]}, "mean_static_permittivity": {"r²SCAN+rVV10": 59.8, "PBEsol": 110, "LDA": 68.3}, "principal_static_permittivities": {"r²SCAN+rVV10": [14.8, 81.3, 83.2], "PBEsol": [15.4, 144, 171], "LDA": [14.8, 90.8, 99.4]}, "optical_permittivity_along_a_b_c": {"PBEsol on the r²SCAN+rVV10 structure": [4.91, 4.91, 4.47], "PBEsol": [4.9, 4.9, 4.47], "LDA": [4.94, 4.94, 4.53]}, "along a (the most polarisable axis in PBEsol)": {"static_permittivity's_numerical_range": {"r²SCAN+rVV10": [76.5, 89.4], "PBEsol": [123, "no upper bound"], "LDA": [83.6, 142]}, "permittivity_between_fields_of_±1_MV_per_cm": {"r²SCAN+rVV10": 75.1, "PBEsol": 104, "LDA": 81.4}, "polarisation_gained_in_each_field_uC_per_cm2": {"r²SCAN+rVV10": [6.56, 6.56], "PBEsol": [9.1, 9.1], "LDA": [7.12, 7.12]}, "energy_stored_in_each_field_J_per_cm3": {"r²SCAN+rVV10": [3.13, 3.13], "PBEsol": [3.89, 3.89], "LDA": [3.32, 3.32]}}, "soft_mode_along_a_b_c_per_cm": {"r²SCAN+rVV10": [127, 96, 402], "PBEsol": [29, 29, 152], "LDA": [39, 39, 176]}, "its_share_of_the_ions'_permittivity": {"r²SCAN+rVV10": [0.15, 0.14, 0.33], "PBEsol": [0.25, 0.21, 0.16], "LDA": [0.13, 0.15, 0.1]}, "the_cell's_lowest_and_highest_optical_vibration_per_cm": {"PBEsol": [29, 854]}, "gap_eV": {"r²SCAN+rVV10": 2.57, "PBEsol": 2.18, "LDA": 2.21, "HSE06": 3.68, "dielectric-dependent hybrid": 4.06}, "dielectric-dependent_hybrid's_share_of_exact_exchange": 0.21, "space_group": {"r²SCAN+rVV10": "C2, whose arrangement is itself polar", "PBEsol": "C2, whose arrangement is itself polar", "LDA": "C2, whose arrangement is itself polar"}, "a_b_c_A": {"r²SCAN+rVV10": [3.913, 3.914, 20.973], "PBEsol": [3.91, 3.911, 20.954], "LDA": [3.872, 3.872, 20.739]}, "angles_deg": {"r²SCAN+rVV10": [90.0, 90.0, 90.0], "PBEsol": [90.0, 90.0, 90.0], "LDA": [90.0, 90.0, 90.0]}, "volume_per_formula_unit_A3": {"r²SCAN+rVV10": 160.59, "PBEsol": 160.21, "LDA": 155.46}, "mean_polar_shift_of_Ti_along_a_b_c_A": {"r²SCAN+rVV10": [0.0, 0.0, -0.115], "PBEsol": [0.0, 0.0, -0.116], "LDA": [0.0, 0.0, -0.111]}, "polarisation_of_the_ions'_shifts_by_formal_charges_uC_per_cm2": {"r²SCAN+rVV10": 11.4, "PBEsol": 12.0, "LDA": 11.6}, "mean_angle_at_the_anions_that_join_octahedra_deg": {"r²SCAN+rVV10": 166.9, "PBEsol": 166.4, "LDA": 165.9}, "what_explains_them_in_r²SCAN+rVV10": {"by_element": {"K": {"mean_bond_A": 2.764, "shortest_bond_A": 2.576, "coordination": 8.8, "largest_shift_A": 0.14, "mean_PBEsol_born_charge_along_a_b_c_e": [1.11, 1.11, 1.39]}, "Sr": {"mean_bond_A": 2.702, "shortest_bond_A": 2.513, "coordination": 9.4, "largest_shift_A": 0.14, "mean_PBEsol_born_charge_along_a_b_c_e": [2.47, 2.47, 2.64]}, "Ta": {"mean_bond_A": 1.977, "shortest_bond_A": 1.891, "coordination": 5.8, "largest_shift_A": 0.13, "mean_PBEsol_born_charge_along_a_b_c_e": [7.75, 7.75, 5.91]}, "Ti": {"mean_bond_A": 1.945, "shortest_bond_A": 1.787, "coordination": 5.6, "largest_shift_A": 0.21, "mean_PBEsol_born_charge_along_a_b_c_e": [6.59, 6.58, 5.1]}, "O": {"largest_shift_A": 0.32, "mean_PBEsol_born_charge_along_a_b_c_e": [-2.91, -2.91, -2.53]}}, "framework's_bonds": {"ideal": 24, "lost": 0, "new": 0}, "valence_edge": {"over_the_mean_potential_at_the_oxygen_cores_eV": 122.04, "elements'_shares": {"O": 0.98}}, "conduction_edge": {"over_the_mean_potential_at_the_oxygen_cores_eV": 124.61, "elements'_shares": {"Ti": 0.66, "Ta": 0.3}}}, "changes": {"from": "Ruddlesden–Popper Sr₃Ti₂O₇, stress-free", "1000 over the mean static permittivity": {"r²SCAN+rVV10": 6.8, "PBEsol": 1.9, "LDA": 3.4, "methods_agree_on_the_sign": "yes"}, "the permittivity between fields of ±1 MV/cm along the most polarisable axis": {"r²SCAN+rVV10": -37.9, "PBEsol": -32.0, "LDA": -24.6, "methods_agree_on_the_sign": "yes"}, "the gap, in eV": {"r²SCAN+rVV10": 0.22, "PBEsol": 0.26, "LDA": 0.3, "HSE06": 0.21, "dielectric-dependent hybrid": 0.45, "methods_agree_on_the_sign": "yes"}}, "r²SCAN+rVV10_structure": {"cell_A": [[3.913, 3.913, 0.0], [3.913, -3.914, 0.0], [-1.956, -1.957, -10.486]], "fractional_positions": {"K": "0.1875 0.5000 0.3750; 0.6886 0.0000 0.3771", "Sr": "0.0052 0.5000 0.0105; 0.3105 0.0000 0.6210; 0.5053 0.0000 0.0107; 0.8101 0.5000 0.6201", "Ta": "0.4055 0.5000 0.8110; 0.1005 0.0000 0.2010", "Ti": "0.9037 0.0000 0.8074; 0.6043 0.5000 0.2086", "O": "0.1937 0.2089 0.8087; 0.1131 0.7106 0.8085; 0.3103 0.5000 0.6207; 0.3398 0.2537 0.1814; 0.6954 0.2894 0.8085; 0.1907 0.0000 0.3813; 0.8130 0.0000 0.6260; 0.9977 0.0000 0.9954; 0.3445 0.7510 0.1814; 0.6150 0.7911 0.8087; 0.8416 0.7463 0.1814; 0.8369 0.2490 0.1814; 0.6895 0.5000 0.3790; 0.4977 0.5000 0.9954"}}, "notes_on_the_results": {"doubts": ["In PBEsol and the LDA a vibration that carries a dipole is so soft that the static permittivity along a (the most polarisable axis in PBEsol) is uncertain by more than 20%.", "In PBEsol the cell is polar, so its permittivity may be a frozen ferroelectric's, and far from that at room temperature."]}, "run_times": ["a search with the learned potential PET-MAD (24 atoms): 123 s on 16 vCPUs (AMD EPYC).", "a search with the learned potential PET-MAD (24 atoms): 213 s on 32 vCPUs (AMD EPYC).", "PBEsol relaxation in VASP, 8 runs (24 atoms): 327 to 836 s each on 16 vCPUs (AMD EPYC, Intel Xeon).", "PBEsol forces on displaced atoms in VASP, 8 runs (24 atoms): 843 to 1,582 s each on 16 vCPUs (AMD EPYC, Intel Xeon).", "r²SCAN+rVV10 relaxation in VASP (24 atoms): 1,115 s on 16 vCPUs (AMD EPYC).", "PBEsol permittivity and Born charges by perturbation theory in VASP, 2 runs (24 atoms): 1,262 to 1,507 s each on 16 vCPUs (AMD EPYC).", "r²SCAN+rVV10 forces on displaced atoms in VASP, 12 runs (24 atoms): 537 to 1,307 s each on 16 vCPUs (AMD EPYC, Intel Xeon).", "r²SCAN+rVV10 relaxation under constant forces in VASP (24 atoms): 1,753 s on 16 vCPUs (AMD EPYC).", "r²SCAN+rVV10 levels on a fine mesh in VASP (24 atoms): 448 s on 16 vCPUs (AMD EPYC).", "PBEsol relaxation under constant forces in VASP (24 atoms): 796 s on 16 vCPUs (AMD EPYC).", "PBEsol levels on a fine mesh in VASP, 2 runs (24 atoms): 248 to 250 s each on 16 vCPUs (AMD EPYC).", "LDA relaxation in VASP (24 atoms): 937 s on 16 vCPUs (AMD EPYC).", "LDA forces on displaced atoms in VASP, 3 runs (24 atoms): 433 to 1,295 s each on 16 vCPUs (AMD EPYC).", "LDA permittivity and Born charges by perturbation theory in VASP (24 atoms): 1,325 s on 16 vCPUs (AMD EPYC).", "LDA relaxation under constant forces in VASP (24 atoms): 465 s on 16 vCPUs (AMD EPYC).", "LDA levels on a fine mesh in VASP (24 atoms): 220 s on 16 vCPUs (AMD EPYC).", "HSE06 single point in VASP (24 atoms): 1,437 s on 32 vCPUs (AMD EPYC).", "dielectric-dependent hybrid single point in VASP (24 atoms): 1,128 s on 32 vCPUs (AMD EPYC)."]}